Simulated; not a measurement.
{"formula": "Sr2Mn3O8", "space_group": "C2/m", "property": "lattice thermal conductivity", "of": {"temperature_K": 600}, "method": {"name": "the phonons' Boltzmann equation with three-phonon, four-phonon and isotope scattering but none by spins, and wave-like tunnelling between branches, on forces from r²SCAN+U", "program": "The DFT code, phono3py 4.13 and FourPhonon 1.3, with our own scripts for the force constants", "known_error": "In our test of r²SCAN near 300 K on 44 crystals that are bonded in three dimensions, it lay typically 13% above single crystals' measured values and 50% above polycrystals', and one in ten was off by a factor of 2. None of those was a metal or a magnet, or held hydrogen."}, "notes": ["The crystal is taken as perfectly ordered, and any mixing of its elements on one kind of site, as in a solid solution, would usually lower the conductivity, and greatly if their masses differ widely.", "The conductivity is a mean over directions, for the perfect lattice as it is at 0 K, whether or not that survives to this temperature.", "The force constants were fitted to the forces in 54 randomly displaced supercells, with Born charges found by perturbation theory with PBEsol+U, on the crystal as relaxed in that, with a U of 3.9 eV on Mn.", "The strongest bonds set the cubic forces' share, which says little of a loosely held atom.", "The carriers' medians are weighted by the heat that each mode carries, and that of the free path needn't be the product of the other two. These medians follow whichever modes still carry the heat, so more scattering can raise them.", "Branches are counted from the lowest at each wavevector.", "The phonons' mesh has 630 wavevectors, and a listed mode's share of the heat is that of all its equivalent wavevectors together. The modes nearest Γ also stand for the longer waves that the mesh misses, so their shares, and those of the lowest frequencies, depend on the mesh.", "Tunnelling between branches is in the conductivity, and is left out of the shares of the heat and of the medians.", "An element's sites are numbered in the order in which the structure lists them.", "The heat capacity and the diffusivity too are the vibrations' alone.", "Wavevectors q are in the reciprocal axes of the conventional cell.", "The remaining notes are on the crystal's structure and ground state.", "In our tests on oxides, the gap in r²SCAN with a U missed measured ones by 0.5 eV on average, and was about as often too wide as too narrow.", "r²SCAN+U can choose the wrong magnetic order, or give one to a crystal that really has none."], "values": {"conductivity_W_per_m_K": 5.6, "conductivity_by_axis_W_per_m_K": {"a": 4.7, "b": 5.3, "c": 6.7}, "isotopically_pure_conductivity_W_per_m_K": 5.6, "conductivity_in_100_nm_grains_W_per_m_K": 4.0, "conductivity_by_axis_within_one_100_nm_grain_W_per_m_K": {"a": 3.3, "b": 4.0, "c": 4.8}, "frequency_below_which_heat_is_carried_in_100_nm_grains_cm-1": {"50%": 86, "90%": 263}, "percent_of_heat_by_the_lowest_three_branches_in_100_nm_grains": 72, "lattice_thermal_diffusivity_mm2_per_s": 1.8, "isochoric_heat_capacity_MJ_per_m3_K": 3.06, "heat_carriers": {"median_free_path_nm": 30, "median_speed_km_per_s": 3.4, "median_lifetime_ps": 6.9, "percent_of_heat_capacity_that_carries_half_the_heat": 0.7}, "frequency_below_which_heat_is_carried_cm-1": {"50%": 73, "90%": 217}, "percent_of_heat_by_frequency_cm-1": {"0 to 50": 27, "50 to 100": 44, "100 to 150": 13, "150 to 200": 4, "200 to 250": 4, "250 to 300": 2, "300 to 350": 1, "over 350": 5}, "percent_of_heat_by_branch": {"1": 24, "2": 30, "3": 26, "4": 2, "5": 1, "6": 1, "7 to 39": 15}, "modes_that_carry_the_most_heat": [{"branch": 3, "at": "q = (1/5, 0, 0)", "equivalent_wavevectors": 2, "frequency_cm-1": 40, "speed_km_per_s": 6.5, "lifetime_ps": 30, "percent_of_heat": 2.8}, {"branch": 2, "at": "q = (0, 0, 1/9)", "equivalent_wavevectors": 2, "frequency_cm-1": 31, "speed_km_per_s": 3.9, "lifetime_ps": 48, "percent_of_heat": 2.1}, {"branch": 1, "at": "q = (1/5, 0, −1/9)", "equivalent_wavevectors": 2, "frequency_cm-1": 25, "speed_km_per_s": 3.6, "lifetime_ps": 57, "percent_of_heat": 2.1}, {"branch": 3, "at": "q = (0, 0, 1/9)", "equivalent_wavevectors": 2, "frequency_cm-1": 53, "speed_km_per_s": 6.5, "lifetime_ps": 17, "percent_of_heat": 2.1}, {"branch": 3, "at": "q = (1/5, 1/7, 0)", "equivalent_wavevectors": 4, "frequency_cm-1": 62, "speed_km_per_s": 6.2, "lifetime_ps": 10, "percent_of_heat": 2.1}, {"branch": 1, "at": "q = (1/5, 1/7, 0)", "equivalent_wavevectors": 4, "frequency_cm-1": 35, "speed_km_per_s": 4.0, "lifetime_ps": 25, "percent_of_heat": 2.1}, {"branch": 2, "at": "q = (0, 1/7, 0)", "equivalent_wavevectors": 2, "frequency_cm-1": 31, "speed_km_per_s": 3.8, "lifetime_ps": 42, "percent_of_heat": 2.0}, {"branch": 3, "at": "q = (0, 1/7, 1/9)", "equivalent_wavevectors": 4, "frequency_cm-1": 77, "speed_km_per_s": 6.3, "lifetime_ps": 9.5, "percent_of_heat": 1.9}], "heat_capacity_weighted_anharmonic_linewidth_percent_of_frequency": 2.3, "cubic_forces_at_classical_thermal_displacements_percent_of_harmonic": 20, "four_phonon_percent_of_heat_carrying_phonons_scattering": 5, "tunnelling_percent_of_conductivity": 8}, "structure": {"cell": {"a": 11.607, "b": 5.912, "c": 5.023, "beta": 109.32}, "sites": [["Sr", "4i", 0.2769, 0, 0.8282], ["Mn", "2a", 0, 0, 0], ["Mn", "4h", 0, 0.2578, 0.5], ["O", "4i", 0.0915, 0, 0.3971], ["O", "4i", 0.4006, 0, 0.5274], ["O", "8j", 0.0928, 0.2198, 0.8845]], "relaxed_in": "r²SCAN+U (U = 1.7 eV on Mn)", "starting_structure": "a calculated one from the Alexandria database"}, "ground_state": {"method": "r²SCAN+U", "program": "dft", "energy_above_hull_meV_per_atom": 17, "magnetic_order": "antiferromagnetic"}, "notes_on_the_results": {"notes": ["The forces are those of the antiferromagnetic state that was calculated, at 0 K. Its spins then have less symmetry than the crystal, so the fit averages the force constants over their domains, and misses the harmonic forces by 0.4%. Heat that the spins carry is left out, and so is their scattering of phonons. That scattering would lower the lattice's part, above all where the spins are disordered. In our test at 300 K, MnF₂, MnO and MnTe, and NiO and Fe₂O₃ with a U, came out at 0.7 to 1.4 times their measured conductivities, but Cr₂O₃ at 3.4 times.", "The conductivity would be 6% higher without four-phonon scattering, and unchanged in the relaxation-time approximation.", "Our own correction for the longest sound waves, which phono3py's mesh samples poorly, gives 13% of the conductivity.", "The grains' walls are taken to scatter every phonon. The conductivity in grains includes 0.44 W/(m K) of tunnelling, which was calculated again with the walls' scattering added to the modes' widths. The values by axis within one grain include tunnelling.", "Tunnelling isn't calculated again for the mean values without four-phonon scattering and with one isotope of each element, but is held at 0.43 W/(m K).", "By the fitted force constants, the lowest optical mode at Γ is 144 cm⁻¹, moving the atoms mostly along b, with 57% of its kinetic energy on Sr, 28% on Mn (27% on Mn2) and 15% on O; and the lowest mode of the waves that double the cell, at the zone-boundary point q = (1, 0, 0), is 69 cm⁻¹, moving the atoms mostly along b, with 54% of its kinetic energy on Mn (39% on Mn2 and 15% on Mn1) and 38% on O (14% on O3 and 13% on O2). A mode can be low because its atoms are heavy, so these shares needn't show which atom is held most loosely.", "A separate calculation of its harmonic spectrum, by frozen waves, found no imaginary mode at its own wavevectors."]}, "run_times": {"this_property": ["Drawing of randomly displaced supercells: 2 s on 4 vCPUs (AMD EPYC).", "r²SCAN+U single point, 58 runs (spin-polarised): from 15 s (104 atoms, 2 k-points) to 76 s (130 atoms, 6 k-points) on 16 vCPUs (AMD EPYC), summing to 33 min.", "PBEsol+U single point, 2 runs (26 atoms, spin-polarised): 9 s (32 k-points) and 26 s (140 k-points) on 16 vCPUs (AMD EPYC).", "PBEsol+U relaxation (26 atoms, 32 k-points, spin-polarised, 6 steps): 17 s on 16 vCPUs (AMD EPYC).", "PBEsol+U single point with band energies, 3 runs (26 atoms, 140 k-points, spin-polarised): from 29 s (bands at 15 k-points) to 50 s (bands at 135 k-points) on 16 vCPUs (AMD EPYC), summing to 1.8 min.", "PBEsol+U DFPT permittivity and Born charges with their ground state (26 atoms, 60 k-points, further k-points of its own for the field's response, spin-polarised): 77 s on 16 vCPUs (AMD EPYC).", "phono3py and FourPhonon, phonon Boltzmann transport with three-phonon scattering and randomly sampled four-phonon processes, after a fit of force constants to given forces (13 atoms, 630 three-phonon q-points): 5.2 min on 16 vCPUs (Intel Xeon).", "Together these used 11 vCPU-hours."]}}